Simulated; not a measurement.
{"film": "amorphous In–Ga–Zn oxide (In:Ga:Zn = 4:1:1)", "defect": "one N in place of an O", "series": "N atoms in place of O in amorphous In–Ga–Zn oxide (In:Ga:Zn = 4:1:1), from site to site", "method": "Plane-wave PAW DFT in our DFT code, at the one k-point (¼, ¼, ¼) and at the film's own fixed lattice. r²SCAN found the structures, with the middle of a smooth cutoff at 330 eV in the searches and then at 540 eV. HSE06, DD-PBE0 and HISS are single points at those structures, at 510 eV. DD-PBE0 has 1/ε∞ = 0.257 of exact exchange, by the film's calculated ε∞, and HISS is a double range-separated hybrid. An even number of electrons was relaxed without spin, and then tested for a lower magnetic state in r²SCAN, but not in the hybrids. \"HSE06, relaxed\" is no single point, but has each structure converged again in HSE06. At each charge DFT relaxed starting structures about the site. Where a first round of those gave a form of the wanted sort, with an even number of electrons, a learned potential proposed more. The lowest form of that sort was taken, which needn't be the lowest in the cell. Where hops were searched, it then settled, step by step, into any lower minimum that it reaches with its charge kept, either over less than 0.2 eV or, if that minimum is no hop away, by a way no higher than its lowest hop. The film wasn't annealed about it. At −1 it's the ion N³⁻ at the chosen O's site, or within 2.5 Å of it. At 0 that N has one hole, and at +1 it's bonded to a neighbouring O, wherever the two then lie. A lone N with two holes, or one that is bonded to several O, wasn't searched. A single hole counts as trapped if two atoms have at least 0.45 of its spin in r²SCAN, by Hirshfeld's moments. r²SCAN tends to spread a hole, and to distort the film too little about it. It may find none where a hybrid would, and the hybrids' single points may bind one too weakly. That, or a missed form, would make the correlation energy U too low. A formation energy has the Fermi level at the same method's conduction edge, counts N from ½N₂ and O from ½O₂ at rest, and has Kumagai and Oba's correction for a charge's images. A level (q/q′) is the Fermi level at which those charges' lowest forms tie. Unless they say otherwise, levels are counted from the same method's conduction edge in the perfect cell, with its atoms at rest, so a positive one is in the band. The valence edge is that cell's highest filled level, and a level under it means that the holes would rather be in the band. Two charges' forms may lie at different places, and what is calculated from both then includes the energy of that move. The edges are from a 2×2×2 mesh through Γ. Electrons that spread over more than a quarter of the atoms are the band's, and give no value. Atoms' charges and spins, lengths and harmonic wavenumbers are r²SCAN's, the last with all but the defect's own atoms held. A free energy adds the ideal gases, those atoms' modes and an O₂'s spin states, less the chosen O's three modes for each O of the film that those atoms include or replace, and no other change in the film's vibrations or edges. To see whether the glass itself had relaxed, each of r²SCAN's forms was undone and relaxed, which can miss a gain. A form one hop away wasn't, and may include one. It's the end of a hop that was recorded, and others may end lower. In, Ga and Zn count as bonded to O, F or N within 2.65, 2.35 and 2.5 Å, and to Cl within 0.35 more. Two anions are bonded within 2.1 Å, or 2.3 with Cl. A metal's count of O leaves out an added O₂. Its bond to O is broken or made if it passes that length by 0.15 Å on both sides. Coordinates are in Å from the middle of the defect's anions, or from the O that has most of a lone hole, as are a form's distances to the chosen site and to other forms. The film's change leaves out any atom that is added or taken out, with its bonds.", "film's_making": "The film is modelled by 7 cubic, periodic and stoichiometric cells of 174 atoms, with no surface and no hydrogen of their own. A learned potential cooled each from a melt, at 10 K/ps from 1,900 to 700 K, at no pressure. 1 more of this film's cells was dropped for beginning to crystallise. r²SCAN relaxed the cells to zero pressure, though a cube keeps a shear stress of about 1 GPa, and aged them: it put a vacancy (neutral, and +2) or a proton at each O, or a hydride beside each metal atom, relaxed, undid that and relaxed again, and kept any form that was over 0.04 eV lower with no O–O or metal–metal bond. A wider search can still find lower ones. A sputtered or ALD film isn't made so, and its structure may differ.", "known_errors": "At 30 sites of ten such defects in three compositions, r²SCAN's search was repeated with up to twice the starts and other random shakes. Of their 55 forms, 51 kept their energy within 0.05 eV. The other four differed by 0.3 to 0.5 eV (20 to 35% of r²SCAN's mean gap), two each way, so a search can miss a lower form. In cells four times as large, relaxed again in r²SCAN at the lower cutoff and with no new search, 55 formation energies moved by 0.13 eV, and 39 levels by 0.12 (root mean squares; both about 9% of that gap). Those of charged added O, of two holes and of two trapped electrons moved by up to 0.5. At the same structures, 16 r²SCAN levels differed in VASP by 0.04 eV, and 47 formation energies by 0.08 (root mean squares; 3 and 6% of that gap). From each method's conduction edge, 27 two-electron levels of added O, and of N, F or Cl in an O's place, lay on average 0.60 eV higher in r²SCAN than in the RPA with G₀W₀'s edge, and 0.42 higher in HSE06 (20 and 14% of G₀W₀'s gap). DD-PBE0's and HISS's differed from the RPA's by 2 and 4% of it (root mean squares).", "lab_check": "No energy or level of this defect in an amorphous film was compared with a measurement, so those and their trends with composition are unchecked. In crystals, the enthalpies of making Zn₃N₂, GaN and InN from their metals' oxides and N₂, with O₂ given off, were compared with measured ones, at 298 K and with r²SCAN's harmonic modes. HSE06's were 8% too low (0.39 eV for each N; a root mean square), which misses our bar of 0.2 eV, DD-PBE0's 8%, r²SCAN's 6% and HISS's 3%. HSE06's changes between metals were off by 22% of the measured changes, within our bar of 50%. In crystalline ZnO, the (0/−1) level's depth under the conduction edge was compared with a measured optical threshold. HSE06's was 45% too shallow (0.95 eV), which misses our bar of 0.3 eV, r²SCAN's 72%, DD-PBE0's 30% and HISS's 27%, though a threshold can overstate a level's depth. There HSE06 puts most of the neutral form's hole on N, as is observed. The level's change between oxides is unchecked. HSE06's gap of amorphous InGaZnO₄ is 21% under measured ones, and DD-PBE0's and HISS's are 8 to 9% over.", "cell": {"atoms": "In48 Ga12 Zn12 O102", "side_Å": 13.18, "film's_density_g/cm³": 6.37}, "site": "cell 3, site 84 (In3Ga), an O that was chosen at random, apart from its cell's others", "that_O_in_the_perfect_film": {"its_metals_(and_how_many_O_each_has)": "Ga at 1.98 Å (5 O), In at 2.11 Å (6 O), In at 2.23 Å (5 O), In at 2.43 Å (6 O)", "Bader_charge_e": -1.32, "electron's_potential_energy_over_the_mean_at_O_eV": 0.11, "atoms_within_3.5_Å_of_it_xyz": "O 0.00 0.00 0.00; Ga -1.27 -0.84 -1.26; In -1.40 0.77 1.39; In 0.14 1.87 -1.20; In 2.19 0.42 0.95; O -1.08 0.54 -2.43; O -2.72 -0.27 -0.07; O 2.03 -1.63 0.85; O 0.06 -2.10 -1.81; O 0.66 1.29 2.40; O 2.17 1.89 -0.52; O -1.33 2.62 0.11; In 0.36 -2.36 1.83; Zn 1.86 -2.01 -1.24; O -0.86 -0.96 2.81"}, "cell's_gap_eV": {"r²SCAN": 1.34, "HSE06": 2.36, "DD-PBE0": 3.12, "HISS": 3.26, "HSE06, relaxed": 2.43}, "calculated_static_permittivity_in_the_correction": 14.0, "charges": [{"charge": "+1", "starting_structures": "40", "it_is": "N bonded to an O", "bonds": ["O–N at 1.519 Å"], "its_anions": [{"atom": "O", "its_metals_(and_how_many_O_each_has)": "In at 2.16 Å (5 O), Zn at 2.21 Å (4 O), In at 2.27 Å (4 O)", "Bader_charge_e": -0.89}, {"atom": "N", "its_metals_(and_how_many_O_each_has)": "Ga at 1.95 Å (4 O), In at 2.15 Å (5 O), In at 2.32 Å (4 O)", "Bader_charge_e": -0.9}], "from_the_chosen_site_Å": 0.45, "film's_change": {"furthest_move": "O by 2.14 Å", "move_over_0.5_Å": "5 O, 1 Zn and 2 In", "bonds_broken": "4 In–O and 1 Zn–O", "bonds_made": "2 In–O and 1 Zn–O"}, "atoms_within_3.5_Å_xyz": "O 0.58 0.35 -0.34; N -0.58 -0.35 0.34; Ga -1.80 -0.71 -1.14; In 1.94 0.61 1.32; Zn 1.37 -1.32 -1.56; In -0.46 2.17 -1.21; In -1.85 0.90 1.53; In -0.02 -2.04 1.83; O -0.39 -1.89 -1.97; O -1.62 0.75 -2.23; O 0.31 1.51 2.52; O 1.91 -1.33 1.83; O -3.26 -0.02 0.03; O -1.76 2.81 0.24; O -1.27 -0.72 3.05", "its_own_atoms'_wavenumbers_cm⁻¹": [802, 624, 526, 476, 320, 298], "highest_filled_Kohn–Sham_level,_where_it's_over_the_valence_edge_and_lies_at_the_defect,_from_the_conduction_edge_eV": {"r²SCAN": -1.14, "HSE06": -2.05, "DD-PBE0": -2.8, "HISS": -2.92, "HSE06, relaxed": -1.99}, "formation_energy_eV": {"r²SCAN": 5.51, "HSE06": 5.66, "DD-PBE0": 6.01, "HISS": 6.34, "HSE06, relaxed": 5.67}, "of_which_the_images'_correction_in_r²SCAN_eV": 0.08, "to_add_for_a_free_energy_eV": {"against": "1 bar of N₂ and 0.2 bar of O₂"}}, {"charge": "0", "starting_structures": "10, of which 1 shared their charge with a band, or had no bond to hold it", "its_anions": [{"atom": "N", "its_metals_(and_how_many_O_each_has)": "Ga at 1.97 Å (4 O), In at 2.15 Å (5 O), In at 2.25 Å (4 O), In at 2.55 Å (5 O)", "Bader_charge_e": -1.25, "spin": 0.64}], "atoms_with_at_least_0.1_of_the_hole's_spin": [{"atom": "N", "its_metals_(and_how_many_O_each_has)": "Ga at 1.97 Å (4 O), In at 2.15 Å (5 O), In at 2.25 Å (4 O), In at 2.55 Å (5 O)", "Bader_charge_e": -1.25, "spin": 0.64, "is_the_defect's_own_atom": true}], "from_the_chosen_site_Å": 0.11, "film's_change": {"furthest_move": "O by 0.15 Å"}, "atoms_within_3.5_Å_xyz": "N 0.00 0.00 0.00; Ga -1.26 -0.81 -1.28; In -1.38 0.82 1.42; In 0.22 1.89 -1.20; In 2.27 0.56 1.00; O 2.01 -1.49 0.83; O -1.06 0.60 -2.43; O -2.73 -0.16 -0.08; O 0.10 -2.08 -1.92; O 0.74 1.37 2.45; In 0.36 -2.24 1.85; Zn 1.86 -1.91 -1.26; O -1.26 2.68 0.11; O 2.24 2.01 -0.48; O -0.83 -0.86 2.88", "formation_energy_eV": {"r²SCAN": 5.0, "HSE06": 5.11, "DD-PBE0": 5.13, "HISS": 5.29, "HSE06, relaxed": 5.11}}, {"charge": "−1", "starting_structures": "25", "it_is": "a nitride ion", "its_anions": [{"atom": "N", "its_metals_(and_how_many_O_each_has)": "Ga at 2.03 Å (4 O), Zn at 2.22 Å (3 O), In at 2.34 Å (4 O), In at 2.39 Å (5 O), In at 2.40 Å (5 O), In at 2.58 Å (4 O)", "Bader_charge_e": -1.63}], "from_the_chosen_site_Å": 0.51, "film's_change": {"furthest_move": "O by 1.04 Å", "move_over_0.5_Å": "1 O, 1 In and 1 Zn", "bonds_broken": "2 In–O and 1 Zn–O", "bonds_made": "1 In–O"}, "atoms_within_3.5_Å_xyz": "N 0.00 0.00 0.00; Ga -1.54 -0.54 -1.20; Zn 1.33 -1.17 -1.33; In -0.06 2.06 -1.10; In 1.96 0.82 1.09; In -1.59 1.08 1.44; In 0.19 -1.85 1.79; O -0.34 -1.83 -2.09; O -1.43 0.89 -2.34; O -2.96 0.11 0.02; O 2.06 -1.05 1.92; O 0.32 1.73 2.48; O 1.92 2.36 -0.35; O -1.14 -0.58 2.90; O -1.53 2.93 0.17; O -0.71 -3.20 0.50", "its_own_atoms'_wavenumbers_cm⁻¹": [521, 385, 353], "highest_filled_Kohn–Sham_level,_where_it's_over_the_valence_edge_and_lies_at_the_defect,_from_the_conduction_edge_eV": {"r²SCAN": -0.91, "HSE06": -1.76, "DD-PBE0": -2.51, "HISS": -2.58, "HSE06, relaxed": -1.78}, "formation_energy_eV": {"r²SCAN": 4.52, "HSE06": 4.41, "DD-PBE0": 4.12, "HISS": 4.43, "HSE06, relaxed": 4.37}, "of_which_the_images'_correction_in_r²SCAN_eV": 0.11, "to_add_for_a_free_energy_eV": {"against": "1 bar of N₂ and 0.2 bar of O₂"}}], "between_the_charges'_forms_in_r²SCAN_Å": {"+1 and 0": 0.4, "+1 and −1": 0.2, "0 and −1": 0.5}, "levels_from_the_conduction_edge_eV": {"(+1/−1)": {"r²SCAN": -0.49, "HSE06": -0.62, "DD-PBE0": -0.95, "HISS": -0.95, "HSE06, relaxed": -0.65}, "(+1/0)": {"r²SCAN": -0.51, "HSE06": -0.55, "DD-PBE0": -0.88, "HISS": -1.05, "HSE06, relaxed": -0.56}, "(0/−1)": {"r²SCAN": -0.48, "HSE06": -0.7, "DD-PBE0": -1.01, "HISS": -0.86, "HSE06, relaxed": -0.74}}, "those_levels_over_the_valence_edge_eV": {"(+1/−1)": {"r²SCAN": 0.84, "HSE06": 1.74, "DD-PBE0": 2.17, "HISS": 2.3, "HSE06, relaxed": 1.78}, "(+1/0)": {"r²SCAN": 0.83, "HSE06": 1.82, "DD-PBE0": 2.23, "HISS": 2.21, "HSE06, relaxed": 1.87}, "(0/−1)": {"r²SCAN": 0.85, "HSE06": 1.67, "DD-PBE0": 2.11, "HISS": 2.39, "HSE06, relaxed": 1.69}}, "correlation_energy_U,_the_second_electron's_level_less_the_first's_eV": {"r²SCAN": 0.03, "HSE06": -0.15, "DD-PBE0": -0.13, "HISS": 0.18, "HSE06, relaxed": -0.18}, "stablest_of_these_charges_at_the_conduction_edge,_before_any_hop": {"r²SCAN": "−1", "HSE06": "−1", "DD-PBE0": "−1", "HISS": "−1", "HSE06, relaxed": "−1"}, "those_methods_agree_on_it": true, "formation_energy_of_this_site's_bare_vacancy,_before_any_settling_elsewhere,_by_charge_eV": {"+2": {"r²SCAN": 2.82, "HSE06": 2.95, "DD-PBE0": 3.63, "HISS": 3.96, "HSE06, relaxed": 3.01}}, "energy_of_filling_it_from_½N₂,_with_electrons_at_the_conduction_edge_eV": {"from charge +2 to −1": {"r²SCAN": 1.7, "HSE06": 1.46, "DD-PBE0": 0.49, "HISS": 0.47, "HSE06, relaxed": 1.36}}, "note_on_the_runs": "A run of rough relaxations has up to four, with the time of all and the steps of the longest.", "run_times": ["rough r²SCAN relaxations of a search, in our DFT code, 43 runs (174 atoms): 96 to 2,309 s each on 4 vCPUs (AMD EPYC, Intel Xeon).", "relaxations with a learned potential, and not DFT, 2 runs (174 atoms): 4 s each on one shared H100.", "r²SCAN relaxation and single point, in our DFT code, 4 runs (174 atoms): 209 to 1,137 s each on 8 vCPUs (AMD EPYC, Intel Xeon).", "single points in HSE06, DD-PBE0, HISS, with the search for lower states, in our DFT code, 3 runs (174 atoms): 45 to 113 s each on one H100.", "HSE06 relaxation and single point, in our DFT code, 3 runs (174 atoms): 30 to 52 s each on one H100.", "r²SCAN force constants by finite differences, in our DFT code, 3 runs (174 atoms): 327 to 1,539 s each on 8 vCPUs (AMD EPYC, Intel Xeon).", "the molecule N₂ in each method, with its modes, in our DFT code (2 atoms): 248 s on 8 vCPUs (Intel Xeon).", "the molecule O₂ in each method, in our DFT code (2 atoms): 58 s on one H200.", "rough r²SCAN relaxations of a search, in our DFT code (174 atoms): 46 s on 8 vCPUs (AMD EPYC).", "single points in HSE06, DD-PBE0, HISS, with the search for lower states, in our DFT code (174 atoms): 44 s on one H200.", "HSE06 relaxation and single point, in our DFT code (174 atoms): 23 s on one H200.", "single points in r²SCAN, HSE06, DD-PBE0, HISS, with the search for lower states, in our DFT code (174 atoms): 149 s on one H200.", "single points in HSE06, with the search for lower states, in our DFT code (174 atoms): 43 s on one H200."]}